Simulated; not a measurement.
{"formula": "Mn3NiIr12", "space_group": "P4/mmm", "property": "magnetic ground state among collinear orders", "method": {"name": "r²SCAN", "program": "dft", "known_error": "On metals of V to Ni other than oxides and halides in our tests, it told rightly whether a magnet has a net moment or is an antiferromagnet in 82 of 96, made strong magnets' net moments 14% too large on average, and gave moments to 13 of 22 that have no magnetic order. Its competing phases and elements may have used any of our builds. Put on one zero, their energies agreed within 0.13 meV per atom in nine of ten, but about one magnetic run in fifty ended in another state."}, "notes": ["The moments are spins alone, and a site's is that within a sphere whose radius is about 0.4 of its atom's shortest bond.", "A label such as Mn1 counts that element's sites, in the structure's order.", "The values with spin–orbit coupling rest on a further run, with no atom moved and the spins started along c. All the others leave it out.", "The polarisation is averaged over about 0.1 eV.", "Moments that are too large can reverse the polarisation's sign, as they do in iron.", "In our tests r²SCAN made most magnetic metals' net moments too large, a few by over half. A weak moment can be several times too large, and even a large one may not be real."], "caution": "Some of these results are doubtful; see the notes after them.", "structure": {"cell": {"a": 3.808, "c": 15.252}, "sites": [["Mn", "1a", 0, 0, 0], ["Mn", "2g", 0, 0, 0.2529], ["Ni", "1b", 0, 0, 0.5], ["Ir", "1c", 0.5, 0.5, 0], ["Ir", "1d", 0.5, 0.5, 0.5], ["Ir", "2h", 0.5, 0.5, 0.2506], ["Ir", "4i", 0, 0.5, 0.1259], ["Ir", "4i", 0, 0.5, 0.3765]], "relaxed_in": "r²SCAN", "starting_structure": "a calculated one from the Alexandria database"}, "values": {"magnetic_order": "ferrimagnetic", "kind_of_order_is_decided_in_this_method": true, "net_moment_μB_per_formula_unit": 0.17, "magnetisation_T": 0.009, "site_moments_μB": {"Mn1": -3.43, "Mn2": 3.35, "Ni": -0.95, "Ir2": -0.47, "Ir3": -0.13, "Ir5": -0.38}, "spin_polarisation_at_fermi_level_percent": 17, "with_spin_orbit": {"sizes_of_spin_moments_μB": {"Mn": 3.37, "Ni": 0.86, "Ir": {"from": 0.02, "to": 0.38}}, "net_spin_moment_μB_per_formula_unit": 0.61}, "without_it_on_the_same_k_points": {"sizes_of_spin_moments_μB": {"Mn": 3.38, "Ni": 0.92, "Ir": {"from": 0.03, "to": 0.44}}, "net_spin_moment_μB_per_formula_unit": 0.37}, "list_of_orders": [{"order": "the ground state's order (spins opposed in none of the Mn1–Mn1 pairs at 3.81 Å, all of the Mn1–Mn2 pairs at 3.83 Å and none of the Mn2–Mn2 pairs at 7.57 Å)", "energy_meV_per_magnetic_atom": -40}, {"order": "spins opposed in none of the Mn1–Mn1 pairs at 3.81 Å, all of the Mn1–Mn2 pairs at 3.83 Å and all of the Mn2–Mn2 pairs at 7.57 Å", "energy_meV_per_magnetic_atom": -7.5}, {"order": "parallel spins on Mn1 and Mn2 with Ni opposed", "energy_meV_per_magnetic_atom": 0}, {"order": "spins opposed in all of the Mn1–Mn1 pairs at 3.81 Å, none of the Mn1–Mn2 pairs at 3.83 Å and none of the Mn2–Mn2 pairs at 7.57 Å", "energy_meV_per_magnetic_atom": 27}]}, "ground_state": {"method": "r²SCAN", "program": "dft", "energy_above_hull_meV_per_atom": 43}, "notes_on_the_results": {"notes": ["By their coarse meshes of k-points, the list's energies can be several meV off.", "Spins are opposed in all of the Mn2–Ni pairs at 3.77 Å and in none of the Mn1–Mn1 pairs at 3.81 Å.", "This is the lowest state found from 14 collinear starts. The list's distances and energies, per Mn or Ni atom, are from rougher runs with fewer k-points, on the structure relaxed from parallel spins. With the two compared states relaxed and with the full k-points, this state lies 43 meV per Mn or Ni atom below the state whose large Mn spins are parallel. The list leaves out further states, from +1.5 up."]}}